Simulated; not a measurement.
{"formula": "NiIr2Pt", "space_group": "P4mm", "property": "magnetocrystalline anisotropy and orbital moments", "method": {"name": "r²SCAN with spin–orbit coupling, in the projected form, by second variation, summed by tetrahedra", "program": "dft", "known_error": "On 20 ferromagnetic metals in our tests, given their measured structures and orders, it had the measured easy direction for 16 and the anisotropy constant within a factor of two for 10, but another order can reverse its sign. r²SCAN has no unique form for spins that can tilt. On 60 random magnets with small cells, in the DFT code but with smearing, older PAW data and coarser k-meshes, the spin–orbit part in its multicollinear form, which we trust less, differed from the projected form's by a median of 21%, and had the other sign for 6. In the projected form, second variation came within 10% of self-consistent runs for 56 of the 58 of those that had both."}, "notes": ["In the calculated order, spins are opposed in all of the Ni–Ni pairs at 2.71 Å and in none at 3.84 Å. The real crystal's pattern can be another.", "With so heavy an element, second variation can be a third off a self-consistent result.", "The anisotropy is for 0 K, and includes the dipolar energy. We haven't tested the orbital moments against measurements.", "An element's sites are numbered as they come in the structure."], "caution": "The crystal's structure or ground state is in some doubt; see the notes after the results.", "values": {"anisotropy_constant_MJ_per_m3": -4.38, "anisotropy_energy_meV_per_magnetic_atom": -1.5, "easy_plane_at_right_angles_to": "c", "direction_is_clear_of_the_k_point_error": true, "orbital_moments_μB": {"spins along c": {"Ni": 0.029, "Ir1": 0.011}, "spins along a": {"Ni": 0.011, "Ir1": 0.039}}}, "structure": {"cell": {"a": 2.714, "c": 7.393}, "sites": [["Ni", "1a", 0, 0, 0], ["Ir", "1a", 0, 0, 0.4843], ["Ir", "1b", 0.5, 0.5, 0.2335], ["Pt", "1b", 0.5, 0.5, 0.7568]], "relaxed_in": "r²SCAN", "starting_structure": "a calculated one from the Alexandria database"}, "ground_state": {"method": "r²SCAN", "program": "dft", "energy_above_hull_meV_per_atom": 64, "magnetic_order": "antiferromagnetic", "kind_of_order_is_decided_in_this_method": false}, "notes_on_the_results": {"notes": ["Spin–orbit coupling is added to the collinear state by second variation. In r²SCAN the spin moments within atomic spheres are Ni ±0.68, Ir1 ±0.23 μB.", "The spins lie in the plane at right angles to c. Along c they cost 1.49 meV per magnetic atom more, so K = −4.38 MJ/m³, to within about 0.13 from the k-points and how they are summed.", "In meV per magnetic atom, the energy along a less that along c is made of −1.41 from spin–orbit coupling in second variation with smearing, −0.08 from removing the smearing and +0.00 from the dipolar fields between the atoms (without a sample's shape). Half the change in each element's spin–orbit energy is Ni +0.19, Ir −0.49, Pt −0.90. That splits what two elements cause together equally between them, and would add up to the first part if second order were exact.", "Orbital moments are means over a site's atoms, projected on orthogonalised (Löwdin) atomic orbitals, in second variation, and positive where parallel to the atom's spin.", "The dipolar part is summed over the spin density of the run without spin–orbit coupling. It leaves out each atom's field on itself, taking an atom to be all the points that lie nearest to it.", "In its projected form, r²SCAN sees the spin density only along the direction that is being tested, so a tilt of the spins away from that direction has no exchange field.", "The finest k-mesh has 3,456 points. The directions' energies are summed on it by tetrahedra, which have no smearing but converge more slowly with the k-mesh. The density, the spin and orbital moments and the elements' shares have a Gaussian smearing of 0.1 eV. The PAW data and the cutoff, of 627 eV, are the defaults of the DFT code.", "The remaining notes are on the crystal's structure and ground state.", "The magnetic order is undecided, since the lowest states are too close to rank with confidence. DFT often gives a metal weak moments that the real one lacks, so this one's may not be real."]}, "run_times": {"this_property": ["r²SCAN single point (8 atoms, 432 k-points, spin-polarised): 55 s on 4 vCPUs (Intel Xeon).", "NumPy and SciPy, dipolar sum over the spin density: 4 s on 4 vCPUs (Intel Xeon).", "r²SCAN single point with force-theorem magnetic anisotropy, continued from the converged state (8 atoms, 432 k-points, 3,456-point k-mesh for the non-self-consistent bands, spin-polarised): 7.8 min on 4 vCPUs (Intel Xeon).", "Together these used 35 vCPU-minutes."]}}